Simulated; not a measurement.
{"material": "amorphous HfSiO₄", "defect": "N in place of O", "method": "These results are calculated by density functional theory, in the hybrid HSE06 unless a key names another functional. The film is modelled by 6 periodic cells, with no surface, which were chosen from 8 for a low energy, a wide gap and few dangling bonds. First the learned potential PET-MAD-S 1.6 quenched them from the melt at about 70 K/ps, with springs to keep hot anions from pairing. r²SCAN then aged each by keeping whichever of over 100 local disturbances lowered it, and r²SCAN+rVV10 relaxed it to zero stress. Plain r²SCAN then relaxed its atoms once more. Each site is a random O atom of a cell. The film only relaxes about the defect, and isn't melted or annealed with it, so an impurity that was there during growth may be bonded otherwise. Our plane-wave PAW DFT code relaxed each charge at fixed volume and spin, first in r²SCAN (500 eV) from distorted starts and from the neighbouring charges' structures, and then in HSE06 (450 eV) from the best of those, at Γ. Spin–orbit coupling and zero-point motion are left out. Charged cells have Kumagai and Oba's correction, and vertical levels that of Gake et al., both in our own code, with the film's dielectric constants from perturbation theory in r²SCAN, at Γ in one to three of its cells.", "known_error": "In our tests, mostly on vacancies, H and main-group guests in oxides and nitrides, a site's thermodynamic level in HSE06 moved by 0.05 eV in VASP at the same structures (root mean square), by 0.2 in a cell four times as large, and by 0.2 with 60% more starts, which moved a mean of six sites by 0.1. Most hardly moved, and a few by 1 eV or more. Those starts moved HSE06's vertical levels by 0.4 eV, and formation energies in both HSE06 and r²SCAN by 0.2, apart from two sites in Si₃N₄. Where we compared them, HSE06's gaps of such cells lay from about 1.5 eV under measured ones (SiO₂ and AlN) to about 1 over (Nb₂O₅), so whether a level near an edge is in a real film's gap isn't settled.", "check_against_measurements": "In HSE06, eleven vertical levels in amorphous oxides were 0.9 eV from measured absorption, photoemission and detrapping energies (root mean square), which misses our bar of 0.6, though an absorption also has the attraction that these leave out. The error in a change was 1.2 eV, against 2.1 for predicting none. HSE06's thermodynamic levels in two silicate glasses failed against redox potentials in melts: under 80% of pairs were in order, and changes were worse than predicting none. A melt compensates each charge and these cells don't, and the errors follow the defect's charge, by about 1 eV for each unit.", "definitions": "A level is the Fermi level at which two relaxed charges are equal in energy, whatever barrier lies between them. A vertical level keeps the atoms of its first charge, and has no attraction between electron and hole. Each method's edges are its own highest filled and lowest empty levels of the same cell with nothing added. They can be tail states, and they and the film's own traps can lie on the miscoordinated atoms that a fast quench leaves. U is the level at which a charge gains an electron less that at which it loses one. It is given only at sites where every carrier is on or beside the defect, so its mean needn't be the difference of the mean levels. A carrier counts as spread if under about half of it lies in a sphere of 15 atoms' volume. So small a cell can't hold a shallow, hydrogen-like state. A state with no unpaired electron is spin-restricted. Each method has its own state of each charge, which is the lowest that it found, except that one with a spread carrier has to be 0.7 eV lower to count, and one with a carrier trapped elsewhere 0.5 eV. Charges that weren't tried can be lower, as the film itself can trap further carriers. A bond is any contact within 0.45 Å of the covalent radii's sum that no third atom bridges at over 80°. Formation energies have the Fermi level at the method's own valence edge, and exchange atoms with N₂ molecules and O₂ molecules. They leave out what the glass itself gained, where undoing the defect shows a gain. An atom's spin or share is that in its Voronoi cell.", "charges_tried": ["+1", "0", "−1"], "site": "5 of 6", "place_angstrom": [4.07, 4.96, 10.86], "bonds_of_the_O_that_was_there_in_r2scan": "Si at 1.61, Si at 1.62 Å", "the_host_cells_atoms_by_number_of_bonds_in_r2scan": {"Hf": {"5": 5, "6": 9, "7": 4}, "O": {"2": 40, "3": 29, "4": 3}, "Si": {"4": 18}}, "structure_before_relaxing_made_from_the_r2scan_host": {"lattice_angstrom": [[11.917, 0.089, -0.048], [0.1, 10.959, -0.023], [-0.044, -0.022, 11.707]], "positions_angstrom": {"Hf1": [8.77, 1.28, 11.3], "Hf2": [3.52, 7.93, 1.06], "Hf3": [5.63, 10.28, 0.23], "Hf4": [7.26, 10.35, 9.0], "Hf5": [11.68, 1.98, 4.82], "Hf6": [3.83, 9.63, 4.35], "Hf7": [6.43, 8.06, 6.2], "Hf8": [4.87, 8.41, 9.19], "Hf9": [7.52, 6.52, 8.94], "Hf10": [10.15, 3.34, 2.2], "Hf11": [7.11, 8.44, 2.9], "Hf12": [7.24, 3.29, 9.19], "Hf13": [11.33, 5.19, 5.19], "Hf14": [0.29, 3.2, 10.49], "Hf15": [1.76, 10.79, 9.39], "Hf16": [8.92, 8.49, 11.28], "Hf17": [0.06, 0.48, 0.44], "Hf18": [10.35, 4.05, 7.98], "O19": [3.36, 3.97, 8.41], "O20": [3.06, 6.53, 9.05], "O21": [10.43, 0.71, 10.25], "O22": [10.52, 1.32, 3.08], "O23": [12.01, 10.23, 8.63], "O24": [5.75, 6.94, 8.07], "O25": [9.33, 9.65, 9.22], "O26": [10.73, 4.71, 10.14], "O27": [1.11, 6.04, 4.98], "O28": [8.04, 8.33, 4.79], "O29": [8.25, 10.84, 2.82], "O30": [1.53, 7.56, 7.08], "O31": [10.36, 8.79, 5.96], "O32": [9.82, 6.41, 4.9], "O33": [5.85, 2.89, 10.71], "O34": [8.52, 4.91, 8.46], "O35": [10.9, 3.3, 6.06], "O36": [6.68, 6.6, 2.67], "O37": [0.69, 7.6, 9.62], "O38": [2.1, 0.93, 7.92], "O39": [6.04, 6.36, 5.38], "O40": [10.88, 8.17, 11.49], "O41": [10.05, 0.55, 7.5], "O42": [5.52, 9.01, 1.8], "O43": [1.62, 1.9, 5.44], "O44": [7.21, 8.32, 9.88], "O45": [6.12, 0.85, 1.35], "O46": [11.17, 2.48, 0.46], "O47": [8.79, 6.39, 10.75], "O48": [5.72, 9.12, 4.58], "O49": [7.51, 0.25, 7.24], "O50": [1.34, 0.48, 1.91], "O51": [11.59, 3.72, 3.56], "O52": [8.39, 8.41, 1.4], "O53": [8.7, 1.75, 5.4], "O54": [8.72, 2.66, 7.79], "O55": [5.89, 9.38, 7.68], "O56": [8.45, 2.06, 1.49], "O57": [3.17, 10.62, 5.87], "O58": [5.26, 4.59, 3.55], "O59": [1.71, 7.49, 0.34], "O60": [3.64, 10.64, 0.53], "O61": [10.53, 9.63, 3.43], "O62": [11.61, 11.06, 5.31], "O63": [3.98, 2.03, 6.62], "O64": [7.8, 10.4, 11.31], "O65": [11.17, 5.58, 7.12], "O66": [5.84, 3.29, 7.88], "O67": [8.3, 7.44, 7.07], "O68": [1.64, 4.57, 10.28], "O69": [4.63, 8.21, 11.17], "O70": [11.74, 2.81, 8.69], "O71": [3.7, 0.37, 3.22], "O72": [0.91, 9.76, 11.18], "O73": [3.19, 7.84, 5.03], "O74": [5.96, 4.7, 0.99], "O75": [5.39, 10.35, 9.91], "O76": [4.39, 4.5, 6.05], "O77": [10.21, 10.81, 1.0], "O78": [7.63, 1.3, 9.68], "O79": [8.87, 3.71, 3.67], "O80": [2.84, 9.01, 8.9], "O81": [6.82, 2.05, 3.62], "O82": [2.78, 9.19, 2.49], "O83": [6.51, 5.19, 10.09], "O84": [8.66, 3.46, 10.85], "O85": [9.91, 4.9, 1.0], "O86": [6.94, 3.88, 5.46], "O87": [0.75, 8.63, 4.77], "O88": [1.23, 1.33, 10.74], "O89": [4.13, 6.35, 1.94], "Si90": [8.7, 1.27, 6.96], "Si91": [7.29, 1.24, 2.34], "Si92": [7.84, 2.89, 4.58], "Si93": [0.51, 8.15, 11.15], "Si94": [2.66, 1.13, 6.41], "Si95": [5.55, 4.38, 11.16], "Si96": [5.65, 4.84, 5.11], "Si97": [10.5, 10.73, 8.84], "Si98": [9.23, 7.66, 5.71], "Si99": [9.9, 10.86, 2.62], "Si100": [9.46, 4.92, 11.15], "Si101": [11.31, 9.56, 4.89], "Si102": [1.93, 7.63, 8.61], "Si103": [4.38, 3.44, 7.26], "Si104": [5.5, 5.56, 2.29], "Si105": [2.92, 10.8, 1.99], "Si106": [3.04, 4.97, 9.63], "Si107": [1.69, 7.47, 5.45], "N108": [4.07, 4.96, 10.86]}}, "gap_in_hse06_ev": 5.92, "gap_in_r2scan_ev": 4.71, "levels": [{"charges": "+1/0", "above_valence_edge_in_hse06_ev": 0.91, "below_conduction_edge_in_hse06_ev": 5.01, "above_valence_edge_in_r2scan_ev": 0.25}, {"charges": "0/−1", "above_valence_edge_in_hse06_ev": 2.06, "below_conduction_edge_in_hse06_ev": 3.86, "above_valence_edge_in_r2scan_ev": 1.29}], "vertical_levels": [{"from_charge": "+1", "to_charge": "0", "above_valence_edge_in_hse06_ev": 2.5, "below_conduction_edge_in_hse06_ev": 3.42}, {"from_charge": "0", "to_charge": "−1", "above_valence_edge_in_hse06_ev": 3.81, "below_conduction_edge_in_hse06_ev": 2.11}, {"from_charge": "−1", "to_charge": "0", "above_valence_edge_in_hse06_ev": 0.52, "below_conduction_edge_in_hse06_ev": 5.4}], "u_by_charge_in_hse06_ev": {"0": 1.15}, "states_in_hse06": [{"charge": "+1", "unpaired_electrons": 2, "carriers": "on or beside the defect", "lowest_of_the_charges_tried_at_fermi_levels": "below 0.91 eV", "formation_energy_in_hse06_ev": 4.41, "formation_energy_in_r2scan_ev": 4.96, "correction_included_in_hse06_ev": 0.19, "bonds_of_the_added_N": "Si at 1.75, Si at 1.76 Å", "atoms_with_most_spin": [{"atom": "N108", "spin": 1.57}, {"atom": "O33", "spin": 0.2, "from_the_added_atom_angstrom": 2.6, "bonds": "Si at 1.58, Hf at 2.20 Å"}], "other_minima": [{"uncorrected_energy_over_this_in_hse06_ev": 0.03, "unpaired_electrons": 0}], "unpaired_electrons_tried_in_either_method": [0, 2], "starts": {"HSE06": 2, "r²SCAN": 13}, "largest_force_ev_per_angstrom": 0.036, "relaxed_positions_of_atoms_that_moved_over_0.15_angstrom": {"O19": [3.2, 3.86, 8.31], "O20": [2.96, 6.44, 8.97], "Si95": [5.73, 4.35, 11.28], "Si106": [2.9, 4.9, 9.47], "N108": [4.15, 4.82, 10.71]}}, {"charge": "0", "unpaired_electrons": 1, "carriers": "on or beside the defect", "lowest_of_the_charges_tried_at_fermi_levels": "above 0.91 eV and below 2.06 eV", "formation_energy_in_hse06_ev": 5.32, "formation_energy_in_r2scan_ev": 5.21, "bonds_of_the_added_N": "Si at 1.74, Si at 1.74, Hf at 2.84 Å", "atoms_with_most_spin": [{"atom": "N108", "spin": 0.86}], "unpaired_electrons_tried_in_either_method": [1], "starts": {"HSE06": 2, "r²SCAN": 12}, "largest_force_ev_per_angstrom": 0.044, "relaxed_positions_of_atoms_that_moved_over_0.15_angstrom": {"Hf2": [3.35, 7.57, 0.84], "Hf6": [3.85, 9.54, 4.17], "O20": [2.91, 6.4, 8.83], "O30": [1.52, 7.66, 6.93], "O37": [0.65, 7.59, 9.47], "O38": [2.15, 0.77, 7.82], "O40": [10.83, 8.24, 11.34], "O42": [5.73, 9.23, 1.8], "O45": [6.19, 1.02, 1.26], "O50": [1.28, 0.31, 1.83], "O57": [3.26, 10.56, 5.71], "O59": [1.51, 7.24, 0.21], "O60": [3.65, 10.93, 0.39], "O68": [1.73, 4.42, 10.37], "O71": [3.62, 0.27, 3.09], "O73": [3.12, 7.79, 4.82], "O82": [2.9, 9.07, 2.14], "O87": [0.7, 8.6, 4.62], "Si93": [0.46, 8.09, 11.01], "Si105": [2.9, 10.73, 1.8], "N108": [4.04, 5.33, 10.93]}}, {"charge": "−1", "unpaired_electrons": 0, "lowest_of_the_charges_tried_at_fermi_levels": "above 2.06 eV", "formation_energy_in_hse06_ev": 7.38, "formation_energy_in_r2scan_ev": 6.49, "correction_included_in_hse06_ev": 0.17, "bonds_of_the_added_N": "Si at 1.69, Si at 1.69, Hf at 2.28 Å", "unpaired_electrons_tried_in_either_method": [0], "starts": {"HSE06": 1, "r²SCAN": 7}, "largest_force_ev_per_angstrom": 0.02, "relaxed_positions_of_atoms_that_moved_over_0.15_angstrom": {"Hf2": [3.4, 7.26, 0.64], "Hf3": [5.53, 10.4, 0.24], "Hf6": [3.87, 9.47, 4.08], "Hf11": [7.24, 8.52, 2.91], "Hf12": [7.14, 3.35, 9.3], "O19": [3.52, 3.97, 8.55], "O20": [2.93, 6.47, 8.83], "O30": [1.5, 7.69, 6.93], "O33": [5.62, 3.12, 10.7], "O37": [0.62, 7.62, 9.43], "O38": [2.12, 0.69, 7.74], "O40": [10.82, 8.27, 11.32], "O42": [5.82, 9.31, 1.84], "O45": [6.27, 1.03, 1.18], "O50": [1.23, 0.16, 1.8], "O52": [8.54, 8.38, 1.43], "O57": [3.34, 10.59, 5.61], "O59": [1.47, 7.23, 0.17], "O60": [3.61, 10.93, 0.33], "O69": [4.57, 8.35, 11.23], "O71": [3.57, 0.19, 3.01], "O73": [3.11, 7.77, 4.83], "O74": [6.04, 4.83, 1.03], "O78": [7.47, 1.34, 9.78], "O82": [2.97, 8.94, 2.01], "O87": [0.71, 8.61, 4.6], "O89": [4.17, 6.35, 2.13], "Si93": [0.45, 8.1, 10.98], "Si94": [2.75, 1.02, 6.28], "Si95": [5.42, 4.63, 11.22], "Si102": [1.89, 7.64, 8.46], "Si105": [2.87, 10.57, 1.73], "N108": [3.97, 5.48, 11.04]}}]}